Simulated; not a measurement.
{"formula": "NaYTe4O10", "space_group": "P4_2/nbc", "property": "an insulator's quasiparticle gap, with spin–orbit coupling", "method": {"name": "G₀W₀ with spin–orbit coupling, starting from the crystal as relaxed in r²SCAN", "program": "dft", "run_in": "G₀W₀ with spin–orbit coupling", "as_run": ["G₀W₀ from r²SCAN, by the DFT code, on the structure that r²SCAN relaxed in the DFT code, with the screening's full dependence on frequency and without phonons. Each band edge is then moved as spin–orbit coupling moves it in r²SCAN."], "by_quantity": ["band gap, least direct gap: G₀W₀ from r²SCAN, plus r²SCAN's shift by spin–orbit coupling"], "in_general": "One step of many-body perturbation theory corrects the band edges, usually r²SCAN's. With elements beyond Ni, each then moves as spin–orbit coupling moves it in r²SCAN. Excitons and phonons are left out. On 23 heavy-atom crystals it missed measured gaps by 0.2 eV on average and 0.9 at worst, mostly too wide. Beyond those, CsF's was 0.8 too narrow. Copper's filled d levels make gaps about 1 eV too narrow, probably partly because our basis is incomplete. The DFT code calculates the quasiparticle levels, and r²SCAN's with and without the coupling. Our own scripts extrapolate the first in plane waves and k-points, interpolate them onto the crystal's denser bands, and add the coupling's effect.", "caveats": ["No parameter was fitted to measurement, but r²SCAN is G₀W₀'s usual start here because it came nearest to measured gaps in tests, which may have included this crystal."]}, "notes": ["G₀W₀ from r²SCAN, by the DFT code, on the structure that r²SCAN relaxed in the DFT code, with the screening's full dependence on frequency and without phonons. Each band edge is then moved as spin–orbit coupling moves it in r²SCAN."], "values": {"band_gap_by_G₀W₀_plus_r²SCAN's_shift_by_spin–orbit_coupling_in_eV": 5.3, "least_direct_gap_by_G₀W₀_plus_r²SCAN's_shift_by_spin–orbit_coupling_in_eV": 5.3, "excess_of_the_least_direct_gap_over_the_band_gap_by_G₀W₀_plus_r²SCAN's_shift_by_spin–orbit_coupling_in_eV": 0}, "structure": {"origin_choice": 2, "cell": {"a": 8.987, "c": 13.429}, "sites": [["Na", "4c", 0.25, 0.25, 0.25], ["Y", "4a", 0.25, 0.25, 0], ["Te", "16k", 0.0343, 0.5574, 0.1208], ["O", "8j", 0.5473, 0.5473, 0.25], ["O", "16k", 0.0299, 0.1245, 0.9477], ["O", "16k", 0.0936, 0.1695, 0.3716]], "relaxed_in": "r²SCAN", "starting_structure": "a measured one from the Crystallography Open Database"}, "notes_on_the_results": {"notes": ["Band gap in G₀W₀, with spin–orbit coupling: 5.30 eV, direct, at Γ. Other k-points, in another valley or along a flat band, lie so near an edge in energy that whether the gap is direct is too close to tell. Taken at face value, the valence band is 0.05 eV lower at M than at Γ. Without the coupling the band gap is 5.35 eV. The steps and the error that follow are of that gap.", "In r²SCAN, G₀W₀'s two edge states lie 3.75 eV apart. With bare exact exchange in place of r²SCAN's exchange and correlation they would lie 11.5 eV apart, so screening takes back 6.1 eV. The quasiparticles' weights Z are 0.78 at the top and 0.83 at the bottom.", "Convergence: 8 k-points, with the screening and the empty bands cut off at 100 eV, give an unconverged 5.06 eV. Extrapolating the mesh, from 4 and 8 points, changes that by −0.01 eV. Extrapolating the basis, by runs with harder PAW files and cutoffs of up to 260 eV on a coarser mesh, and by a remainder that is fitted to higher cutoffs in small cells, changes it by +0.29 eV. The numerical error is about ±0.07 eV, mostly from the basis."], "on_the_method": {"caveats": ["The numerical error is about ±0.07 eV, mostly from the basis."], "uncertainty_of_the_calculation": {"band gap": "0.07 eV"}}}, "run_times": {"this_calculation": ["G₀W₀@r²SCAN quasiparticle energies with their ground state, 4 runs (64 atoms): from 1.7 min (4 k-points, 2,751 bands, 100 eV screening cutoff) to 8.3 min (1 k-point, 10,614 bands, 260 eV screening cutoff) on 60 vCPUs (AMD EPYC), summing to 17 min.", "G₀W₀@r²SCAN quasiparticle energies with their ground state, 2 runs (64 atoms, 1 k-point): 40 s (2,751 bands, 100 eV screening cutoff) and 79 s (2,938 bands, 105 eV screening cutoff) on 16 vCPUs (AMD EPYC).", "r²SCAN single point with band energies (64 atoms, 8 k-points, bands at 1 k-point): 29 s on 4 vCPUs (AMD EPYC).", "r²SCAN single point with band energies (64 atoms, 8 k-points, bands at 2 k-points): 10 s on 16 vCPUs (AMD EPYC).", "r²SCAN+SOC single point with band energies (64 atoms, 8 k-points, with a search for the band edges over many further k-points): 68 s on 16 vCPUs (AMD EPYC).", "Together these used 17 vCPU-hours."]}}